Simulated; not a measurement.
{"film": "amorphous In–Zn oxide (In:Zn = 1:5)", "defect": "one added H", "method": "Plane-wave PAW DFT in VASP 6.6.1, with the potentials In_d, Ga_d_GW, Zn, O and H, at 450 eV, in a periodic amorphous cell of about 72 metal atoms, made self-consistent at the one k-point (¼, ¼, ¼). Each run begins with a rough one in PBEsol, which in a charged cell gives a BRMIX warning, as it starts from neutral atoms. Every run is a single point at a structure that r²SCAN relaxed in our DFT code, in a cell that a learned potential had quenched. A defect's structure is a minimum from a search about one site. It needn't be the lowest there, nor its charge the stable one. The cell has one defect for about 100 O, and a uniform background cancels any charge. Its O are matched to the perfect film's by the least movement, which also names any vacant site, and a distance from the defect is from the nearest of that site and its H. r²SCAN and LAK are meta-GGAs, and HSE06 is a screened hybrid. A shift is a core electron's binding energy, as XPS sees it, less its element's mean in the perfect cell. An initial-state shift has no hole, and is that of the depth of r²SCAN's 1s level, for the metals too. A shift with the hole comes from the cost in total energy of taking an electron from one atom's O 1s, In 3d, Ga 2p or Zn 2p shell and out of the cell, while the valence electrons relax, without spin, and the atoms and the other core electrons are held. That cost less the 1s level's depth is set against its mean over eight O, or two atoms of that metal, drawn at random from the perfect cell, and the difference is added to the initial-state shift. A defect's cell is aligned with the perfect one on the levels of the half of the atoms that lie furthest from the defect. The atoms described are any hydroxyl's O, the nearest metal to any H on metal and, where electrons are trapped, the nearby metal or pair of metals whose spheres gain most s electrons in r²SCAN. Beside an H, those must also match the metals that hold the electrons in our DFT code. If that leaves no O or no metal, the most changed one is added, which is that within 4 Å whose 1s level the defect moves most, up or down. In, Ga and Zn count as bonded to O within 2.65, 2.35 and 2.5 Å, and to H within 2.45, 2.2 and 2.25, and H to O within 1.3.", "film's_making": "The film is modelled by 6 cubic, periodic and stoichiometric cells of 150 atoms, with no surface and no hydrogen of their own. A learned potential cooled each from a melt, at 30 K/ps from 1,900 to 700 K, at no pressure. Most compositions were cooled more slowly, but those like this one then tend to crystallise. 2 more of this film's cells were dropped for beginning to crystallise. r²SCAN relaxed the cells to zero pressure, though a cube keeps a shear stress of about 1 GPa, and aged them: it put a vacancy (neutral, and +2) or a proton at each O, or a hydride beside each metal atom, relaxed, undid that and relaxed again, and kept any form that was over 0.04 eV lower with no O–O or metal–metal bond. A wider search can still find lower ones. A sputtered or ALD film isn't made so, and its structure may differ.", "known_errors": "An initial-state shift can have the wrong sign beside a defect: in our first 450 or so defects, r²SCAN's hole added 0.4 to 1.0 eV at a hydroxyl, and took 0.3 to 1.0 eV from a metal with trapped electrons, 0.2 ± 0.1 from a hydride's metal and 0.1 ± 0.2 from an O beside a vacancy. Beside a charged defect that was alone, with no free carriers, the shifts would be roughly 0.2 eV higher for each positive charge and lower for each negative one, which can be 100% of them, and that isn't added. The few drawn atoms leave the zero of the shifts with a hole unsure by about 0.04 eV, or 8% of a shift of 0.5 eV. In five defects' cells, a cutoff of 600 eV or four k-points moved r²SCAN's shifts by at most 0.01 eV, or 2% of their mean size. Between gases, such shifts were within about 5% of those of PySCF with all electrons, though each metal had only two or three gases. No larger cell was tried, and no second code has repeated a film.", "lab_check": "Against hydroxyls' measured O 1s shifts in eight crystalline hydroxides and oxyhydroxides, r²SCAN's were 14% (0.16 eV) off on average, mostly too small, which passes our bar of 25%. LAK's and HSE06's were 12% off. In amorphous InGaZnO₄, ZnGa₂O₄ and ZnAl₂O₄, seven separations of O 1s from a metal's line, less the same in that metal's own oxide, were 92% (0.23 eV) off in r²SCAN, which misses that bar, though the sources themselves scatter by 0.1 to 0.3 eV. The shifts of metal–metal bonds in GaSe and InSe had the right sign and were 33% too small, but are too few for a test. No shift at a vacancy or a hydride was checked.", "series": "XPS shifts: added H atoms in amorphous In–Zn oxide (In:Zn = 1:5)", "cell": {"name": "cell 1, site 131", "atoms_with_no_defect": "In12 Zn60 O78", "side_Å": 12.31, "film's_density_g/cm³": 5.92}, "charge": "−1", "hydrogen_is": "a hydroxyl", "atoms_within_4_Å_of_the_defect_or_described_below,_by_their_numbers_in_this_cell,_xyz_in_Å": "H 150: 0.00 0.00 0.00; O 133: 0.70 0.53 -0.40; Zn 52: 0.50 0.21 -2.34; Zn 26: 2.36 0.15 0.56; O 76: -0.20 -1.25 2.08; Zn 58: -1.89 -0.26 1.73; O 128: -2.36 -1.06 -0.01; Zn 62: -1.22 -2.35 -0.97; O 119: -1.13 1.45 -2.17; O 131: -1.01 1.33 2.34; Zn 47: 0.31 2.46 1.53; O 109: -0.20 -1.58 -2.50; Zn 35: -2.66 0.34 -1.37; O 82: 1.88 1.30 2.03; Zn 12: 1.06 -2.59 1.33; Zn 68: -0.13 2.93 -1.34; O 145: 2.67 -1.82 0.67; In 9: 0.75 0.11 3.30; O 90: -0.13 -3.52 0.13; O 84: 0.57 3.84 0.27; O 140: 3.85 0.99 -0.27; In 2: 3.73 0.11 -2.30; Zn 38: 3.22 -2.39 -1.17", "about_this_form": ["In r²SCAN this form's highest filled level lies over the conduction edge or within 0.3 eV of it, so in a larger cell the band may take its electrons.", "Its H is bonded as at charge +1, and metals nearby trap the two further electrons. Except in Ga-rich films with no In, such forms nearly always lie over their site's form at +1 in HSE06, even with the Fermi level at the conduction edge.", "The film doesn't go back once this defect is undone, so its changes include a lasting rearrangement."], "atoms": [{"line": "O 1s of atom 133", "is": "a hydroxyl's O", "neighbours_(and_how_many_O_each_metal_has)": "Zn at 1.96 Å (4 O), Zn at 1.97 Å (4 O); H at 0.967 Å", "from_the_defect_Å": 0.97, "in_the_perfect_film": "Zn at 1.94 Å (4 O), Zn at 1.98 Å (4 O), Zn at 2.09 Å (4 O), In at 2.17 Å (5 O)", "moved_from_there_Å": 2.08, "initial-state_shift_in_r²SCAN_eV": 0.57, "of_which_the_change_from_the_perfect_film_eV": 0.62, "shift_with_the_hole_eV": {"r²SCAN": 1.33, "LAK": 1.47, "HSE06": 1.34}}, {"line": "In 3d of atom 2", "is": "a metal with a share of the trapped electrons", "neighbours": "O at 2.17, 2.22 and 2.27 Å; nearest metal Zn at 2.80 Å", "from_the_defect_Å": 4.38, "in_the_perfect_film": "O at 2.08, 2.16, 2.17, 2.20 and 2.22 Å; nearest metal Zn at 2.84 Å", "moved_from_there_Å": 1.49, "s_electrons_gained_in_r²SCAN": 0.22, "initial-state_shift_in_r²SCAN_eV": 0.21, "of_which_the_change_from_the_perfect_film_eV": 0.07, "shift_with_the_hole_eV": {"r²SCAN": -0.42, "LAK": -0.43, "HSE06": -0.46}}, {"line": "Zn 2p of atom 38", "is": "a metal with a share of the trapped electrons", "neighbours": "O at 1.97, 1.98 and 2.00 Å; nearest metal In at 2.80 Å", "from_the_defect_Å": 4.17, "in_the_perfect_film": "O at 1.99, 2.00, 2.03 and 2.09 Å; nearest metal Zn at 2.95 Å", "moved_from_there_Å": 0.19, "s_electrons_gained_in_r²SCAN": 0.06, "initial-state_shift_in_r²SCAN_eV": 0.54, "of_which_the_change_from_the_perfect_film_eV": 0.29, "shift_with_the_hole_eV": {"r²SCAN": -0.03, "LAK": -0.09, "HSE06": -0.05}}], "other_atoms_within_4_Å": {"columns": "the atom (and its neighbours), its distance from the defect in Å, its initial-state shift in r²SCAN, and the change in that from the perfect film, in eV", "rows": ["Zn 52 (4 O) 2.40 0.00 0.13", "Zn 26 (4 O) 2.43 -0.25 -0.39", "O 76 (InZn3) 2.44 -0.10 0.10", "Zn 58 (4 O) 2.58 0.20 0.09", "O 128 (Zn4) 2.59 0.32 0.09", "Zn 62 (4 O) 2.82 -0.19 0.12", "O 119 (Zn5, was Zn4) 2.85 -0.24 -0.44", "O 131 (InZn3) 2.87 0.24 -0.08", "Zn 47 (4 O) 2.92 0.17 -0.12", "O 109 (Zn4) 2.96 -0.10 0.09", "Zn 35 (4 O) 3.01 -0.18 0.02", "O 82 (InZn3) 3.06 -0.13 -0.28", "Zn 12 (4 O) 3.10 -0.16 0.12", "Zn 68 (4 O) 3.22 0.30 0.01", "O 145 (Zn4) 3.30 0.39 0.25", "In 9 (5 O) 3.38 0.19 0.01", "O 90 (Zn4) 3.52 0.37 0.03", "O 84 (InZn3) 3.89 -0.18 -0.07", "O 140 (InZn3) 3.98 -0.32 -0.09"]}, "initial-state_shifts_in_r²SCAN_of_the_cell's_77_O_other_than_a_hydroxyl's": {"mean_change_from_the_perfect_film_of_the_10_within_4_Å_eV": -0.04, "greatest_eV": {"here": 0.99, "at_the_same_sites_in_the_perfect_film": 1.0}, "number_over_+0.8_eV": {"here": 1, "at_the_same_sites_in_the_perfect_film": 1}}, "rough_addition_to_the_shifts_beside_the_defect_if_it_were_alone,_with_no_background_or_free_carriers,_as_a_point_charge_in_the_film's_calculated_static_permittivity_eV": -0.23, "mean_seconds_for_one_hole_on_16_vCPUs,_with_the_last_two_starting_from_r²SCAN's_orbitals": {"the start in PBEsol": 160, "r²SCAN": 250, "LAK": 340, "HSE06": 2027}, "run_times": ["r²SCAN ground state, with core levels and field gradients, in VASP, 2 runs (150 to 151 atoms): 355 to 479 s each on 16 vCPUs (AMD EPYC).", "single points with a core hole in r²SCAN, then LAK, then HSE06, in VASP, 3 runs (151 atoms): 2,244 to 3,513 s each on 16 vCPUs (AMD EPYC).", "LAK ground state, with core levels and field gradients, in VASP (151 atoms): 513 s on 16 vCPUs (Intel Xeon).", "HSE06 ground state, with core levels and field gradients, in VASP (151 atoms): 2,295 s on 16 vCPUs (AMD EPYC)."]}